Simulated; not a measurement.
{"series": "added X (5.9 per nm², or 1/2 for each (1×1) cell of the unreconstructed face), on bare Au(100)", "what_changes": "the halogen X", "about": "These values are gathered from the members' own records, and the series may have further members that aren't given here. A pair of members is compared in the methods that have both. The methods disagree on it if two put it in opposite orders, each by more than any stated margin, and it's otherwise too close to tell if one is within that margin. Signs are counted likewise. A percentage is null where the mean size is within the margin. Agreement between methods doesn't show that they're right.", "quantities": [{"quantity": "the mean energy of 1/2 X₂(g) → X(surface), in eV", "methods_and_checks": ["r²SCAN+rVV10, on the lowest structures that a search on learned potentials and DFT's relaxations found. A mean or a change counts from the starting surface. RPBE and rev-vdW-DF2 are single points on the r²SCAN+rVV10 structures and lattice, and of those only rev-vdW-DF2 has dispersion. The cell keeps the untreated lattice, so a modified layer can be strained. Energies have no zero-point, thermal or spin–orbit terms, and none is a barrier. Against measurements, r²SCAN+rVV10 overbound atoms on metals by a mean 12% of their bonds (28% for halogens), where RPBE erred by 5%, and its shifts of levels were off by 38%. Both missed our marks."], "members": [{"member": "F", "note": "The added atoms lie on the surface, and break none of its back bonds.", "r²SCAN+rVV10": -2.12, "RPBE": -1.54, "rev-vdW-DF2": -1.87}, {"member": "Cl", "note": "The added atoms lie on the surface, and break none of its back bonds.", "r²SCAN+rVV10": -1.49, "RPBE": -0.77, "rev-vdW-DF2": -1.24}, {"member": "Br", "note": "The added atoms lie on the surface, and break none of its back bonds.", "r²SCAN+rVV10": -1.48, "RPBE": -0.7, "rev-vdW-DF2": -1.23}, {"member": "I", "note": "The added atoms lie on the surface, and break none of its back bonds.", "r²SCAN+rVV10": -1.45, "RPBE": -0.56, "rev-vdW-DF2": -1.21}], "agreement": {"margin": 0.03, "all methods": {"on_each_member's_sign": {"agree": 4, "disagree": 0}, "on_each_pair's_order": {"agree": 3, "disagree": 0, "too_close_to_tell": 3}}, "RPBE against r²SCAN+rVV10": {"on_each_member's_sign": {"agree": 4, "disagree": 0}, "on_each_pair's_order": {"agree": 4, "disagree": 0, "too_close_to_tell": 2}, "mean_difference": 0.742, "mean_absolute_difference_as_percent_of_the_mean_size": 45.4, "mean_absolute_difference_in_changes_between_members_as_percent_of_their_mean_size": 49.0}, "rev-vdW-DF2 against r²SCAN+rVV10": {"on_each_member's_sign": {"agree": 4, "disagree": 0}, "on_each_pair's_order": {"agree": 3, "disagree": 0, "too_close_to_tell": 3}, "mean_difference": 0.247, "mean_absolute_difference_as_percent_of_the_mean_size": 15.1, "mean_absolute_difference_in_changes_between_members_as_percent_of_their_mean_size": 1.5}}}, {"quantity": "the change of the work function, in eV", "methods_and_checks": ["r²SCAN+rVV10, on the lowest structures that a search on learned potentials and DFT's relaxations found. A mean or a change counts from the starting surface. RPBE and rev-vdW-DF2 are single points on the r²SCAN+rVV10 structures and lattice, and of those only rev-vdW-DF2 has dispersion. The cell keeps the untreated lattice, so a modified layer can be strained. Energies have no zero-point, thermal or spin–orbit terms, and none is a barrier. Against measurements, r²SCAN+rVV10 overbound atoms on metals by a mean 12% of their bonds (28% for halogens), where RPBE erred by 5%, and its shifts of levels were off by 38%. Both missed our marks."], "members": [{"member": "F", "r²SCAN+rVV10": 2.01, "RPBE": 1.92, "rev-vdW-DF2": 1.87}, {"member": "Cl", "r²SCAN+rVV10": 1.19, "RPBE": 1.17, "rev-vdW-DF2": 1.0}, {"member": "Br", "r²SCAN+rVV10": 0.82, "RPBE": 0.78, "rev-vdW-DF2": 0.6}, {"member": "I", "r²SCAN+rVV10": 0.21, "RPBE": 0.19, "rev-vdW-DF2": 0.02}], "agreement": {"margin": 0.03, "all methods": {"on_each_member's_sign": {"agree": 3, "disagree": 0, "too_close_to_tell": 1}, "on_each_pair's_order": {"agree": 6, "disagree": 0}}, "RPBE against r²SCAN+rVV10": {"on_each_member's_sign": {"agree": 4, "disagree": 0}, "on_each_pair's_order": {"agree": 6, "disagree": 0}, "mean_difference": -0.0425, "mean_absolute_difference_as_percent_of_the_mean_size": 4.0, "mean_absolute_difference_in_changes_between_members_as_percent_of_their_mean_size": 4.0}, "rev-vdW-DF2 against r²SCAN+rVV10": {"on_each_member's_sign": {"agree": 3, "disagree": 0, "too_close_to_tell": 1}, "on_each_pair's_order": {"agree": 6, "disagree": 0}, "mean_difference": -0.185, "mean_absolute_difference_as_percent_of_the_mean_size": 17.5, "mean_absolute_difference_in_changes_between_members_as_percent_of_their_mean_size": 4.2}}}, {"quantity": "the energy to take off Au(g), in eV", "methods_and_checks": ["r²SCAN+rVV10. Each value is one local removal from the lowest structure that a search found, with ligands from within 5 Å. What stays behind was only relaxed, so a value is an upper bound, and can jump by several eV between members with the atom that was within reach and how well its hole heals. All the methods share those structures, so their agreement doesn't make such a jump a trend in etching. None has been checked against a measurement. RPBE and rev-vdW-DF2 are single points on the r²SCAN+rVV10 structures and lattice, and of those only rev-vdW-DF2 has dispersion. The cell keeps the untreated lattice, so a modified layer can be strained. Energies have no zero-point, thermal or spin–orbit terms, and none is a barrier."], "members": [{"member": "F", "note": "Bonds cut: 8 Au–Au and 1 Au–F.", "r²SCAN+rVV10": 4.1, "RPBE": 2.5, "rev-vdW-DF2": 3.59}, {"member": "Cl", "note": "Bonds cut: 8 Au–Au and 1 Au–Cl.", "r²SCAN+rVV10": 4.12, "RPBE": 2.59, "rev-vdW-DF2": 3.65}, {"member": "Br", "note": "Bonds cut: 8 Au–Au and 1 Au–Br.", "r²SCAN+rVV10": 4.12, "RPBE": 2.64, "rev-vdW-DF2": 3.66}, {"member": "I", "note": "Bonds cut: 8 Au–Au and 1 Au–I.", "r²SCAN+rVV10": 4.13, "RPBE": 2.56, "rev-vdW-DF2": 3.63}], "agreement": {"margin": 0.03, "all methods": {"on_each_member's_sign": {"agree": 4, "disagree": 0}, "on_each_pair's_order": {"agree": 0, "disagree": 0, "too_close_to_tell": 6}}, "RPBE against r²SCAN+rVV10": {"on_each_member's_sign": {"agree": 4, "disagree": 0}, "on_each_pair's_order": {"agree": 0, "disagree": 0, "too_close_to_tell": 6}, "mean_difference": -1.54, "mean_absolute_difference_as_percent_of_the_mean_size": 37.5, "mean_absolute_difference_in_changes_between_members_as_percent_of_their_mean_size": null}, "rev-vdW-DF2 against r²SCAN+rVV10": {"on_each_member's_sign": {"agree": 4, "disagree": 0}, "on_each_pair's_order": {"agree": 0, "disagree": 0, "too_close_to_tell": 6}, "mean_difference": -0.485, "mean_absolute_difference_as_percent_of_the_mean_size": 11.8, "mean_absolute_difference_in_changes_between_members_as_percent_of_their_mean_size": null}}}, {"quantity": "the energy to take off AuX(g), in eV", "methods_and_checks": ["r²SCAN+rVV10. Each value is one local removal from the lowest structure that a search found, with ligands from within 5 Å. What stays behind was only relaxed, so a value is an upper bound, and can jump by several eV between members with the atom that was within reach and how well its hole heals. All the methods share those structures, so their agreement doesn't make such a jump a trend in etching. None has been checked against a measurement. RPBE and rev-vdW-DF2 are single points on the r²SCAN+rVV10 structures and lattice, and of those only rev-vdW-DF2 has dispersion. The cell keeps the untreated lattice, so a modified layer can be strained. Energies have no zero-point, thermal or spin–orbit terms, and none is a barrier."], "members": [{"member": "F", "note": "Bonds cut: 8 Au–Au and 1 Au–F. It had 1 of its 1 ligand already.", "r²SCAN+rVV10": 3.84, "RPBE": 1.94, "rev-vdW-DF2": 3.23}, {"member": "Cl", "note": "Bonds cut: 8 Au–Au and 1 Au–Cl. It had 1 of its 1 ligand already.", "r²SCAN+rVV10": 3.68, "RPBE": 1.58, "rev-vdW-DF2": 3.12}, {"member": "Br", "note": "Bonds cut: 8 Au–Au and 1 Au–Br. It had 1 of its 1 ligand already.", "r²SCAN+rVV10": 3.72, "RPBE": 1.62, "rev-vdW-DF2": 3.19}, {"member": "I", "note": "Bonds cut: 8 Au–Au and 1 Au–I. It had 1 of its 1 ligand already.", "r²SCAN+rVV10": 3.67, "RPBE": 1.3, "rev-vdW-DF2": 3.1}], "agreement": {"margin": 0.03, "all methods": {"on_each_member's_sign": {"agree": 4, "disagree": 0}, "on_each_pair's_order": {"agree": 5, "disagree": 0, "too_close_to_tell": 1}}, "RPBE against r²SCAN+rVV10": {"on_each_member's_sign": {"agree": 4, "disagree": 0}, "on_each_pair's_order": {"agree": 5, "disagree": 0, "too_close_to_tell": 1}, "mean_difference": -2.12, "mean_absolute_difference_as_percent_of_the_mean_size": 56.8, "mean_absolute_difference_in_changes_between_members_as_percent_of_their_mean_size": 256.4}, "rev-vdW-DF2 against r²SCAN+rVV10": {"on_each_member's_sign": {"agree": 4, "disagree": 0}, "on_each_pair's_order": {"agree": 5, "disagree": 0, "too_close_to_tell": 1}, "mean_difference": -0.568, "mean_absolute_difference_as_percent_of_the_mean_size": 15.2, "mean_absolute_difference_in_changes_between_members_as_percent_of_their_mean_size": 45.5}}}, {"quantity": "the energy to take off AuX₃(g), in eV", "methods_and_checks": ["r²SCAN+rVV10. Each value is one local removal from the lowest structure that a search found, with ligands from within 5 Å. What stays behind was only relaxed, so a value is an upper bound, and can jump by several eV between members with the atom that was within reach and how well its hole heals. All the methods share those structures, so their agreement doesn't make such a jump a trend in etching. None has been checked against a measurement. RPBE and rev-vdW-DF2 are single points on the r²SCAN+rVV10 structures and lattice, and of those only rev-vdW-DF2 has dispersion. The cell keeps the untreated lattice, so a modified layer can be strained. Energies have no zero-point, thermal or spin–orbit terms, and none is a barrier."], "members": [{"member": "F", "note": "Bonds cut: 8 Au–Au and 5 Au–F. It had 1 of its 3 ligands, and took 2 from other atoms.", "r²SCAN+rVV10": 4.37, "RPBE": 2.0, "rev-vdW-DF2": 3.6}, {"member": "Cl", "note": "Bonds cut: 5 Au–Cl and 8 Au–Au. It had 1 of its 3 ligands, and took 2 from other atoms.", "r²SCAN+rVV10": 4.96, "RPBE": 2.08, "rev-vdW-DF2": 4.19}, {"member": "Br", "note": "Bonds cut: 8 Au–Au and 5 Au–Br. It had 1 of its 3 ligands, and took 2 from other atoms.", "r²SCAN+rVV10": 5.19, "RPBE": 2.11, "rev-vdW-DF2": 4.43}, {"member": "I", "note": "Bonds cut: 8 Au–Au and 5 Au–I. It had 1 of its 3 ligands, and took 2 from other atoms.", "r²SCAN+rVV10": 4.8, "RPBE": 1.08, "rev-vdW-DF2": 3.94}], "agreement": {"margin": 0.03, "all methods": {"on_each_member's_sign": {"agree": 4, "disagree": 0}, "on_each_pair's_order": {"agree": 4, "disagree": 1, "too_close_to_tell": 1}}, "RPBE against r²SCAN+rVV10": {"on_each_member's_sign": {"agree": 4, "disagree": 0}, "on_each_pair's_order": {"agree": 4, "disagree": 1, "too_close_to_tell": 1}, "mean_difference": -3.01, "mean_absolute_difference_as_percent_of_the_mean_size": 62.4, "mean_absolute_difference_in_changes_between_members_as_percent_of_their_mean_size": 162.2}, "rev-vdW-DF2 against r²SCAN+rVV10": {"on_each_member's_sign": {"agree": 4, "disagree": 0}, "on_each_pair's_order": {"agree": 6, "disagree": 0}, "mean_difference": -0.79, "mean_absolute_difference_as_percent_of_the_mean_size": 16.4, "mean_absolute_difference_in_changes_between_members_as_percent_of_their_mean_size": 11.5}}}]}